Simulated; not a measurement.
{"formula": "Li3Pm2SmS6", "space_group": "C2/m", "property": "effective masses", "method": {"name": "r²SCAN without spin–orbit coupling or phonons, as the bare bands' conductivity masses, averaged over each edge's carriers at 300 K", "program": "Our DFT code and BoltzTraP2 26.3.1", "known_error": "We have no test with 4f electrons in the core, and in our tests against HSE06 with spin–orbit coupling, r²SCAN's mean masses were 8% off for the electrons of 12 semiconductors and 13% off for the holes of nine, which were mostly too light."}, "notes": ["A carrier's mass is the harmonic mean over directions.", "The distance to the next band is the least at one k-point, among the states within 0.1 eV of the edge.", "Real 4f levels, which are left out, can lie within the gap, and then take the place of a band edge.", "Coordinates of k are in the reciprocal axes of the conventional cell.", "The remaining notes are on the crystal's structure and ground state.", "Pm and Sm are calculated as trivalent, with their 4f electrons held in the core, so those moments and levels are left out. Their PAW files are pslibrary's, regenerated with an added f projector that was set by agreement with VASP.", "Sm's empty 4f level may really lie below the conduction band, and narrow the gap.", "The gap in r²SCAN is usually too narrow, unless a real 4f level lies inside it."], "structure": {"cell": {"a": 6.958, "b": 12.053, "c": 6.629, "beta": 110.47}, "sites": [["Li", "2a", 0, 0, 0], ["Li", "4g", 0, 0.3347, 0], ["Pm", "4h", 0, 0.1667, 0.5], ["Sm", "2d", 0, 0.5, 0.5], ["S", "4i", 0.2531, 0, 0.7542], ["S", "8j", 0.2494, 0.1658, 0.2455]], "relaxed_in": "r²SCAN", "starting_structure": "a calculated one from the Alexandria database"}, "values": {"electron_mass_mₑ": 0.47, "electron_masses_by_direction_mₑ": {"along a": 0.45, "along b": 0.45, "normal to the ab plane": 0.52}, "electron_density_of_states_mass_mₑ": 1.2, "effective_density_of_conduction_states_at_300_K_per_cm3": 3.2e+19, "conduction_bottom_at": "zone-boundary point k = (0.5, 0.5, −0.5)", "distance_to_the_next_conduction_band_eV": 0.59, "hole_mass_mₑ": 0.96, "hole_masses_by_direction_mₑ": {"normal to the ab plane": 0.45, "along b": 2.3, "along a": 2.3}, "hole_density_of_states_mass_mₑ": 2.1, "effective_density_of_valence_states_at_300_K_per_cm3": 7.7e+19, "valence_top_at": "Γ", "distance_to_the_next_valence_band_eV": 0.15}, "ground_state": {"method": "r²SCAN", "program": "our DFT code", "energy_above_hull_meV_per_atom": 3, "magnetic_order_without_4f_moments": "none"}, "run_times": {"this_property": ["Our DFT code, r²SCAN single point with band energies, 5 runs (12 atoms, 36 k-points): from 14 s (bands at 76 k-points) to 27 s (bands at 320 k-points) on 16 vCPUs (Intel Xeon), summing to 94 s.", "BoltzTraP2, band interpolation and Boltzmann transport (12 atoms, 6 bands, 585 irreducible k-points): 6 s on 4 vCPUs (AMD EPYC).", "Together these used 25 vCPU-minutes."]}}